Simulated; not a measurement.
{"formula": "Mn2VGa", "space_group": "Fm-3m", "property": "a calculation that gave no result", "of": "relaxed structure and ground state", "method": {"name": "OFR2", "program": "VASP 6.6.1", "in_general": "The crystal is relaxed with density functional theory in VASP, a plane-wave PAW code, using OFR2, a meta-GGA functional that takes the density's Laplacian in place of the orbitals' kinetic energy, with spin. DFT starts from a learned potential's guess (PET-MAD or PET-OMat) where that lies near the starting structure, and from the starting structure too where the guess goes far. A few collinear magnetic orders are tried wherever a moment survives, and the relaxation keeps the starting symmetry unless such an order lowers it. All this is at 0 K, for perfectly ordered crystals, without zero-point energy, spin–orbit coupling, a Hubbard U or long-range dispersion forces. VASP gives the energies, forces and stresses, and our own optimiser moves the atoms and the cell, with the stress corrected for the finite cutoff. In our tests 14 of 17 magnets with up to four atoms gave a result, for 4 to 38 core-hours each, and most larger ones hadn't after three hours on 16 CPUs. Its stress missed its energy's slope by enough to move the volumes of elemental H, Mn and Fe by 4 to 5%, and its forces on Zr were noisy by up to 0.08 eV/Å. Two elements that it doesn't take here converged in it to energies that seem too low by over 0.1 eV per atom, and a compound could do the same."}, "notes": ["Its times may leave out other runs that it had begun."], "structure": {"relaxed_in": null, "starting_structure": "a calculated one from the Materials Project", "before_relaxation": {"space_group": "Fm-3m", "cell": {"a": 6.058}, "sites": [["Mn", "8c", 0.25, 0.25, 0.25], ["V", "4a", 0, 0, 0], ["Ga", "4b", 0.5, 0.5, 0.5]]}}, "notes_on_the_results": {"notes": ["The electrons settled in another state when the bands were calculated."]}, "run_times": {"this_calculation": ["VASP, OFR2 single point, 14 runs (light settings): from 73 s (4 atoms, 5×5×5 k-mesh, spin-polarised) to 34 min (8 atoms, 216 k-points, spin-polarised) on 4 vCPUs, summing to 2.1 h.", "VASP, OFR2 single point (8 atoms, 490 k-points, spin-polarised): 13 min on 16 vCPUs (AMD EPYC).", "The learned potential PET-OMat, finite-difference Hessian to precondition DFT's relaxation, 4 runs: from 5 s to 14 s (both of those: 4 atoms) on 4 vCPUs (AMD EPYC), summing to 43 s.", "VASP, OFR2 relaxation, 4 runs (spin-polarised): from 8.3 min (4 atoms, 432 k-points, 2 steps) to 33 min (8 atoms, 490 k-points, 3 steps) on 16 vCPUs (AMD EPYC), summing to 76 min.", "VASP, OFR2 single point with band energies, 3 runs (4 atoms, 13×13×13 k-mesh, bands at 109 k-points, spin-polarised): 6.6 to 9.0 min each on 16 vCPUs (AMD EPYC), summing to 22 min.", "Together these used 38 vCPU-hours."]}}